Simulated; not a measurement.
{"formula": "CsRhF5", "space_group": "Imma", "property": "electric field gradients and quadrupole couplings", "method": {"name": "r²SCAN", "program": "dft", "known_error": "In our tests on 74 crystals, none a known magnet or with a U, 83 quadrupole couplings lay typically 10% from the measured ones, but small ones can be far off, and in four salts with nearly degenerate d orbitals Fe's Mössbauer splittings were mostly 1.6 to 3 times too large."}, "notes": ["The gradients are for atoms at rest. Vzz is the tensor's principal value of largest size. A coupling is the size of eQVzz/h, for the isotope's tabulated quadrupole moment Q (Stone, IAEA, INDC(NDS)-0833, 2021). A site's number counts its element's sites in the structure's order.", "The gradients are those of the magnetic state, whose order, uneven filling of the orbitals or slight distortion can give a site a gradient or an asymmetry that the structure's symmetry forbids. Where it makes a site's atoms differ, the largest is given. An NQR line leaves out the hyperfine field of that order, which would split it.", "The remaining notes are on the crystal's structure and ground state.", "r²SCAN can choose the wrong magnetic order, or give one to a crystal that really has none."], "caution": "The crystal's structure or ground state is in some doubt; see the notes after the results.", "structure": {"cell": {"a": 7.622, "b": 8.466, "c": 8.31}, "sites": [["Cs", "4e", 0, 0.25, 0.7149], ["Rh", "4c", 0.25, 0.25, 0.25], ["F", "4e", 0, 0.25, 0.3235], ["F", "8g", 0.25, 0.0267, 0.25], ["F", "8i", 0.196, 0.25, 0.0283]], "relaxed_in": "r²SCAN", "starting_structure": "a calculated one from the Alexandria database"}, "values": {"sites": {"Cs": {"Vzz_1e21_V_per_m2": 3.02, "asymmetry": 0.44, "Vzz_axis": "along a", "isotope": "133Cs", "quadrupole_coupling_size_MHz": 0.25, "highest_NQR_line_MHz": 0.053}, "Rh": {"Vzz_1e21_V_per_m2": -9.29, "asymmetry": 0.14}, "F1": {"Vzz_1e21_V_per_m2": 20.8, "asymmetry": 0.44}, "F2": {"Vzz_1e21_V_per_m2": 17.2, "asymmetry": 0.37}, "F3": {"Vzz_1e21_V_per_m2": 17.4, "asymmetry": 0.42}}}, "ground_state": {"method": "r²SCAN", "program": "dft", "energy_above_hull_meV_per_atom": 32, "magnetic_order": "antiferromagnetic"}, "notes_on_the_results": {"notes": ["The remaining notes are on the crystal's structure and ground state.", "The crystal lies 32 meV per atom above another structure of this formula, one built by analogy in space group P2_12_12_1.", "Without a U, the gap in r²SCAN of a compound with moments on an open d shell can be several times too narrow.", "The ground state leaves out spin–orbit coupling, which is strong on Rh, and can change or remove the moments, and with them the order and any gap."]}, "run_times": {"this_property": ["r²SCAN single point with electric field gradients (14 atoms, 192 k-points, spin-polarised): 18 s on 16 vCPUs (AMD EPYC)."]}}